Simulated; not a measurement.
{"step": "Al(CH3)Cl* → AlCl* + CH3*", "face": "RuAl(100)", "about": "Part of a network of reactions for the thermal atomic layer deposition of RuAl on itself. The slab was cut from the crystal at rev-vdW-DF2's lattice (a = 2.993 Å), and is 8.8 Å thick, with its lowest 57% of atoms held and Al outermost. In rev-vdW-DF2 it had the lowest surface energy of 8 endings of 5 low-index faces that aren't polar, each in its smallest cell, at chemical potentials midway between those of the film's equilibria with its two neighbouring solids. In rev-vdW-DF2's tests of this slab with Cl, CO and an adatom, a finer k-mesh than the energies' moved an energy of adsorption by up to 0.02 eV (0.9%), a wider cell (where the site was the same) by 0.02 eV (0.9%), and more held layers by 0.02 eV (1.2%), where the percentages are of those energies' mean size.", "method": "Plane-wave PAW DFT in our DFT code. rev-vdW-DF2 made the structures and vibrations, from starts that learned potentials proposed, and r²SCAN+rVV10, optB88-vdW and RPBE are single points on those structures. optB88-vdW is close kin to rev-vdW-DF2, so their agreement shows little, and RPBE has no dispersion, so it binds large fragments too weakly. A star marks what is adsorbed. Each fragment is alone in its cell on a clean face, where a film that grows is crowded and rough. Energies are electronic, with no zero-point energy unless they say so. The slab is Al48Ru36, with its lowest 48 atoms held, in a cell of 1.07 nm² by 27.5 Å, with a dipole correction. Its k-mesh is 2×2 shifted for structures and 3×3 for energies, which are extrapolated from a Gaussian smearing of 0.2 eV. Each energy had a search for lower electronic states. rev-vdW-DF2's also tested for a magnet, and the other methods have spin only where it found one. Wavenumbers are with the slab held still, so by the reduced mass the stretch of a bond to one of its atoms is too low, by up to about half where that atom is much the lighter. Reactants and products are each at their lowest found, and apart, from runs that aren't among those timed here. Atoms count as bonded within 1.22 times the sum of their covalent radii plus 0.1 Å, and hollows of different stacking aren't told apart.", "search": "The learned potential PET-MAD began 18 scans and 40 guesses with the bonds half made, and refined the lowest, which it also tried at 24 other places. Another learned potential climbed from 32 copies of the lowest tops. DFT tried 4 of the lowest paths, and a lower one may exist. Moves between sites and conformers are taken to be faster than the step. One calculator jumped between all these structures, which is the likely cause of any warning on its trajectory's energy.", "known_errors": ["Against 15 barriers of small molecules on Ru, Rh, Ir and NiAl, derived from measurements (three are those of functionals that match molecular beams, one of them RPBE), the mean absolute error was 0.41 eV (46% of the mean size) in rev-vdW-DF2, 0.50 (55%) in r²SCAN+rVV10, 0.35 (39%) in optB88-vdW and 0.16 (18%) in RPBE. On average rev-vdW-DF2 put the 7 from the gas 0.56 eV (77%) too low, the 5 splittings on the surface 0.29 eV (31%) too low and the 3 recombinations 0.28 eV (22%) too high. In rev-vdW-DF2, 29 differences between them of over 0.2 eV (0.87 on average) were 58% off, and 86% had the right sign. So rev-vdW-DF2 missed our pass mark (0.2 eV and 25%, with differences under 50% off and 85% right in sign). RPBE met it. Trends between faces are barely tested. No measured case had a halogen, a precursor or a large ligand, or was on Mo or a silicide.", "In all 26 whole reactions that were checked against tabulated enthalpies (of metal halides, carbonyls and RuO₄), all four methods put the way from the gaseous precursor to the film too far uphill, by a mean 1.6 to 1.9 eV a molecule (47% to 57% of the mean size). Their spread doesn't show this error, and how it's shared among the steps is unknown.", "A random 162 steps were searched again on PET-MAD alone, about three times as hard and from another seed. In rev-vdW-DF2 its top was over 0.1 eV lower (about 14% of a typical barrier) in 24, and that much higher in 11. Only 10 of the lower ones were converged saddles that lead to the products, and those were at most 0.5 eV lower.", "As a test of the program alone, VASP made r²SCAN+rVV10 single points on the same structures for 1099 steps of smaller fragments without spin. Its barriers differed from our DFT code's by a mean 0.004 eV (0.6% of their mean size), and by at most 0.03."], "outcome": "The top is a saddle that was converged on DFT's forces, with a negative curvature along its mode. DFT relaxations from its two sides gave the structures before and after it. Those could stop at 0.05 eV/Å, so either may be a shelf and no true minimum.", "top_above_the_reactants_eV": {"rev-vdW-DF2": 0.65, "r²SCAN+rVV10": 1.03, "optB88-vdW": 0.62, "RPBE": 0.78, "range": "0.41 eV, 53% of their mean size (0.41 eV without RPBE)"}, "reaction_energy_eV": {"rev-vdW-DF2": 0.35, "r²SCAN+rVV10": 0.73, "optB88-vdW": 0.32, "RPBE": 0.34, "range": "0.41 eV, 94% of their mean size (0.41 eV without RPBE)", "signs": "agree"}, "rates": {"about": "By transition-state theory, at kT/h over the highest in free energy of the top and the two sides, with no tunnelling, diffusion or count of equivalent paths. Where two fragments meet, a constant is per site, and is to be multiplied by both coverages. The adsorbate's atoms vibrate harmonically on a rigid slab, with imaginary modes and those under 50 cm⁻¹ raised to that, which understates the entropy of what is loosely bound.", "°C": [200, 300, 400], "forward": {"rev-vdW-DF2_zero_point_change_to_the_top_eV": -0.05, "rev-vdW-DF2_prefactor_over_the_top_at_300_°C_per_s": "2.9e+12", "log10_rate_constant_per_s": {"rev-vdW-DF2": [6.0, 7.2, 8.0], "r²SCAN+rVV10": [1.9, 3.8, 5.1], "optB88-vdW": [6.3, 7.4, 8.2], "RPBE": [4.7, 6.1, 7.1], "range": [4.4, 3.6, 3.1], "range_without_RPBE": [4.4, 3.6, 3.1]}}, "backward": {"rev-vdW-DF2_zero_point_change_to_the_top_eV": -0.02, "rev-vdW-DF2_prefactor_over_the_top_at_300_°C_per_s": "9.3e+11", "log10_rate_constant_per_s": {"rev-vdW-DF2": [9.0, 9.5, 9.9], "r²SCAN+rVV10": [9.0, 9.5, 9.9], "optB88-vdW": [9.0, 9.5, 9.9], "RPBE": [7.5, 8.3, 8.9], "range": [1.5, 1.2, 1.0], "range_without_RPBE": [0.0, 0.0, 0.0]}}}, "in_rev-vdW-DF2": {"apart": {"Al(CH3)Cl*": "Al to 4 Al and 1 Ru; Cl to 1 Al", "AlCl*": "Al to 2 Al; Cl to 1 Al", "CH3*": "C to 1 Al"}, "along_the_path": {"before": {"eV_against_the_top_on_the_structures_mesh": -0.47, "parting_Al1–C2_Å": 1.99, "bonded": "Al to 1 Al; Cl to 1 Al"}, "top": {"eV_against_the_top_on_the_structures_mesh": 0.0, "parting_Al1–C2_Å": 2.77, "bonded": "Al to 1 Al; C to 1 Al; Cl to 1 Al"}, "after": {"eV_against_the_top_on_the_structures_mesh": -0.26, "parting_Al1–C2_Å": 4.5, "bonded": "Al to 2 Al; C to 1 Al; Cl to 1 Al"}}, "at_the_top": {"bonds_to_the_slab_Å": {"Al1–Al(s)": [2.63], "C2–Al(s)": [2.06], "Cl6–Al(s)": [2.46]}, "own_bonds_Å": {"C2–H3": 1.1, "C2–H4": 1.11, "C2–H5": 1.11, "Al1–Cl6": 2.37}, "bader_charge_e": -1.2, "bader_charges_e": {"Al1": 0.54, "C2": -0.72, "H3": -0.02, "H4": -0.07, "H5": -0.01, "Cl6": -0.92}, "work_function_eV": {"clean": 3.36, "with_it": 3.72}, "largest_move_of_a_slab_atom_Å": 0.31, "wavenumbers_cm-1": "59i 70 76 115 134 147 175 193 291 404 482 602 1169 1369 1392 2819 2884 2960", "structure_Å": "Al1 0.00 0.00 2.49; C2 2.02 1.88 2.35; H3 2.56 1.10 2.91; H4 1.09 2.12 2.91; H5 2.61 2.81 2.49; Cl6 -2.09 1.12 2.56; Al(s) 0.35 -0.84 0.02; Al(s) 1.97 1.68 0.31; Al(s) -2.16 0.87 0.12"}}, "run_times": ["a search for a fragment's poses with the learned potential PET-MAD (90 atoms): 649 s on 16 vCPUs (AMD EPYC).", "a search for a step's saddles with the learned potential PET-MAD (90 atoms): 1,477 s on 16 vCPUs (AMD EPYC).", "rev-vdW-DF2 search for a saddle and its ends in our DFT code, with the learned potential PET-MAD choosing the steps, 2 runs (90 atoms): 425 to 1,666 s each on 16 vCPUs (AMD EPYC).", "rev-vdW-DF2 relaxation of a slab in our DFT code (84 atoms): 28 s on 16 vCPUs (AMD EPYC).", "rev-vdW-DF2 single point on a slab in our DFT code, with a search for lower electronic states, 3 runs (84 to 90 atoms): 16 to 386 s each on 16 vCPUs (AMD EPYC).", "r²SCAN+rVV10 single point on a slab in our DFT code, with a search for lower electronic states, 2 runs (84 to 90 atoms): 105 to 164 s each on 16 vCPUs (AMD EPYC).", "optB88-vdW single point on a slab in our DFT code, with a search for lower electronic states, 2 runs (84 to 90 atoms): 30 to 59 s each on 16 vCPUs (AMD EPYC).", "RPBE single point on a slab in our DFT code, with a search for lower electronic states, 2 runs (84 to 90 atoms): 25 to 48 s each on 16 vCPUs (AMD EPYC).", "searches for saddles and their ends with a learned potential, and not DFT (90 atoms): 15 s on one shared H100.", "rev-vdW-DF2 force constants of an adsorbate by finite differences in our DFT code (90 atoms): 688 s on 16 vCPUs (AMD EPYC)."]}